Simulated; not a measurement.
{"formula": "Y2Pd3Ag2", "space_group": "C2/m", "property": "orbital make-up of the electronic states", "method": {"name": "r²SCAN, with Löwdin's projections of the states", "program": "our DFT code", "known_error": "In our tests on 61 crystals, our DFT code and VASP agreed within 0.05 eV on a centre and 1 point on a share nine times in ten, but another choice of orbitals often changes a share by 10 to 60% of itself, and typically moves a centre by 0.1 eV, or by 0.3 for an early metal's d and 0.7 for a metal's p."}, "notes": ["Our DFT code projects the states on free atoms' orbitals, made orthogonal by Löwdin's method, and our own script averages over energy, so counts and shares are approximate.", "A shell's centre is the mean energy of the middle 80% of its filled states, over all its element's atoms, and its marks are the means around their 10% and 90% points. Its count includes its share of the bonds, so a formally empty shell has one too.", "Energies are from the Fermi level, and states are counted down to −12 eV, or −17 for Y 4d. A shell may have gaps between its marks, so its centre is a mean and needn't be a level. Weight in a distant band can pull a mark far out, and the centre too.", "Densities of states are of both spins, and are converged to about 5%, except beside narrow peaks and in dips. Those at the Fermi level are averaged over about 0.1 eV, so beside a steep edge they take in its tail.", "The rest of the states lies in shells that aren't named, such as most elements' outer s, or in no orbital, as between the atoms. Most metals' empty p shells aren't projected on, so their neighbours' counts and shares take in part of that weight.", "The d shell of Y is wide enough to take in part of the neighbours' states, so its weight in the filled states and at the Fermi level can be too high."], "values": {"filled_shells": {"Y 4d": {"electrons_per_atom": 1.9, "centre_eV": -2.6, "lower_mark_eV": -5.1, "upper_mark_eV": -0.3}, "Pd 4d": {"electrons_per_atom": 9.4, "centre_eV": -3.04, "lower_mark_eV": -4.6, "upper_mark_eV": -1.7}, "Ag 4d": {"electrons_per_atom": 9.8, "centre_eV": -4.95, "lower_mark_eV": -5.6, "upper_mark_eV": -3.3}}, "states_at_the_fermi_level_per_eV_per_atom": 0.47, "mean_states_per_eV_per_atom_in_ranges_from_the_fermi_level": {"−1.5 to 0 eV": 0.43, "−0.3 to 0 eV": 0.46, "0 to 0.3 eV": 0.46, "0 to 1.5 eV": 0.55}, "shares_at_the_fermi_level_percent": {"Y 4d": 43, "Pd 4d": 17, "Ag 4d": 3, "the rest": 37}, "states_at_the_fermi_level_per_eV_per_atom_of_its_element": {"Y 4d": 0.71, "Pd 4d": 0.18, "Ag 4d": 0.051}}, "structure": {"cell": {"a": 9.6, "b": 4.272, "c": 7.046, "beta": 107.73}, "sites": [["Y", "4i", 0.3718, 0, 0.2147], ["Pd", "2a", 0, 0, 0], ["Pd", "4i", 0.3352, 0, 0.7981], ["Ag", "4i", 0.123, 0, 0.4321]], "relaxed_in": "r²SCAN", "starting_structure": "a calculated one from the Alexandria database"}, "ground_state": {"method": "r²SCAN", "program": "our DFT code", "energy_above_hull_meV_per_atom": 59, "magnetic_order": "none"}, "notes_on_the_results": {"notes": ["Within 1.5 eV of the Fermi level the density of states, per eV and atom and averaged over about 0.1 eV, is highest (0.71) at the lower end of that range. Within 1.5 eV of the Fermi level it is lowest (0.29) at −1.05 eV."]}, "run_times": {"this_property": ["Our DFT code, r²SCAN single point with density of states (7 atoms, 486 k-points, 2,890-point k-mesh for the density of states): 69 s on 16 vCPUs (Intel Xeon)."]}}